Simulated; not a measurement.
{"formula": "Mg3CoCl8", "space_group": "R-3m", "property": "relaxed structure and formation energy", "method": {"name": "r²SCAN+U+rVV10 (U = 2.3 eV on Co)", "program": "dft", "known_error": "On oxides and halides with a U in our tests, it missed measured formation enthalpies by 0.03 eV per atom and volumes by 2% on average. Its competing phases and elements may have used any of our builds. Put on one zero, their energies agreed within 0.13 meV per atom in nine of ten, but about one magnetic run in fifty ended in another state."}, "notes": ["The hull is built from a list of measured and predicted phases of these elements, in the same method. Most of those were relaxed by a learned potential and then loosely by DFT, which in a few left the potential's cell as it was.", "The energies of the metals with a U, and of O₂, F₂ and Cl₂, each have a shift that is fitted to measured formation enthalpies.", "A label such as Cl1 counts that element's sites, in the structure's order.", "The formation energy is relative to hcp Mg, Co's fitted energy and Cl₂'s fitted energy.", "Our list of phases has no other structure of this formula, so none was compared.", "Its gap is called direct or indirect in the zone of the magnetic cell, which is twice as large as the crystal's primitive cell and folds its bands.", "In our tests on five chlorides and bromides, the gap in r²SCAN with a U was up to 1.5 eV too narrow.", "r²SCAN+U+rVV10 can choose the wrong magnetic order, or give one to a crystal that really has none."], "caution": "Some of these results are doubtful; see the notes after them.", "structure": {"cell": {"a": 7.209, "c": 17.446}, "sites": [["Mg", "9d", 0.5, 0, 0.5], ["Co", "3b", 0, 0, 0.5], ["Cl", "6c", 0, 0, 0.2452], ["Cl", "18h", 0.1647, 0.8353, 0.5777]], "relaxed_in": "r²SCAN+U+rVV10 (U = 2.3 eV on Co)", "before_relaxation": {"source": "a calculated one from the Alexandria database", "space_group": "C2/m", "cell": {"a": 12.619, "b": 7.289, "c": 7.814, "beta": 123.19}, "sites": [["Mg", "2a", 0, 0, 0], ["Mg", "4e", 0.25, 0.25, 0], ["Co", "2b", 0, 0.5, 0], ["Cl", "4i", 0.2381, 0, 0.2108], ["Cl", "4i", 0.2663, 0, 0.7928], ["Cl", "8j", 0.0115, 0.2548, 0.7928]]}}, "values": {"formation_energy_eV_per_atom": -1.879, "energy_above_hull_meV_per_atom": 2, "band_gap_eV": 3.32, "gap_is_direct": true, "least_direct_gap_eV": 3.32, "density_g_per_cm3": 2.64, "volume_Å3_per_atom": 21.81, "magnetic_order": "antiferromagnetic", "kind_of_order_is_decided_in_this_method": true, "net_moment_μB_per_formula_unit": 0.0, "dimensions_of_bonding": 2, "is_polar": false, "nearest_neighbours_Å": {"Co–Cl": 2.46, "Mg–Cl": 2.49}, "neighbours": {"Mg": "6 Cl at 2.49 Å [MgCl₆ octahedron, angles 86 to 94°]", "Co": "6 Cl at 2.46 Å [CoCl₆ octahedron]", "Cl1": "3 Mg at 2.49 Å", "Cl2": "1 Co at 2.46 Å and 2 Mg at 2.49 Å"}, "shortest_distances_of_other_pairs_Å": {"Mg–Mg": 3.6, "Mg–Co": 3.6}, "lowest_mixture_of_other_formulas": [{"formula": "MgCl2", "space_group": "R-3m", "share_of_atoms": 0.75, "formation_energy_eV_per_atom": -2.155, "structure_is_from": "the Materials Project"}, {"formula": "CoCl2", "space_group": "R-3m", "share_of_atoms": 0.25, "formation_energy_eV_per_atom": -1.06, "structure_is_from": "the Materials Project"}], "energy_above_that_mixture_meV_per_atom": 2}, "notes_on_the_results": {"notes": ["DFT reaches this structure both by itself and after a learned potential has taken the relaxation's first steps. No distortion of lower symmetry was looked for, except any that an order of spins or orbitals brings, so the crystal may be unstable against one.", "The crystal's relaxation began in space group C2/m with 12 atoms in the primitive cell, and ended within 0.03 Å of the higher symmetry of space group R-3m.", "Through its 6 Cl, Mg shares edges with 4 Mg and 2 Co. Through its 6 Cl, Co shares edges with 6 Mg.", "The strongest bonds, judged by their lengths, form layers, and the shortest contact between those is Cl–Cl at 3.71 Å.", "The spins lie 7.2 Å or more apart and hardly couple, so they would be paramagnetic at all but the lowest temperatures.", "Occupations of the d shells' natural orbitals, out of 1 for each spin, with U = 2.3 eV on Co: Co, majority 1.00 × 5 and minority 0.99 × 2, 0.14, 0.13, 0.03.", "The electrons with a U may settle in several states, and this is the lowest that a search found in this cell."]}, "run_times": {"relaxation_and_ground_state": ["The learned potential PET-OMat, first guess at the structure, which DFT may not use (12 atoms): 8 s on 4 vCPUs (AMD EPYC).", "r²SCAN+U+rVV10 single point, 9 runs (12 atoms): from 9 s to 18 s (both of those: 48 k-points, spin-polarised, light settings) on 4 vCPUs, summing to 2.2 min.", "r²SCAN+U+rVV10 single point, 12 runs (spin-polarised, light settings): from 6 s to 20 s (both of those: 24 atoms, 24 k-points) on 16 vCPUs, summing to 2.4 min.", "r²SCAN+U+rVV10 search for the lowest filling of the orbitals, 4 runs (spin-polarised, light settings): from 38 s to 4.0 min (both of those: 12 atoms, 2×2×2 k-mesh) on 4 vCPUs, summing to 6.3 min.", "r²SCAN+U+rVV10 relaxation, 8 runs (spin-polarised): from 8 s (12 atoms, 24 k-points, 6 steps) to 51 s (24 atoms, 72 k-points, 2 steps) on 16 vCPUs, summing to 2.9 min.", "r²SCAN+U+rVV10 single point with band energies, 2 runs (24 atoms, 72 k-points, spin-polarised): 15 s (bands at 15 k-points) and 58 s (bands at 72 k-points) on 16 vCPUs.", "Together these used 2.3 vCPU-hours."]}}